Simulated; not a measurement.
{"formula": "TaAu5", "space_group": "C2/m", "property": "Bader charges", "method": {"name": "r²SCAN, with Bader's analysis of the density", "program": "our DFT code", "known_error": "In our tests on over 100 crystals, our DFT code's and VASP's mean charges of an element differed by 0.01 e in the median, and by about 0.3 e at most, in perchlorates, where our DFT code's match a calculation with all the electrons."}, "notes": ["Sites are numbered by element in the order of the structure's list, and are given only where an element's atoms differ by 0.05 e or more.", "A Bader charge is not an oxidation state: in a salt it's usually smaller, and in an alloy it also counts how the atoms share the space.", "Our own script averages the atoms' charges, and gives any maximum of the density on a bond between two like atoms of a non-metal or metalloid to those atoms.", "Electrons between the atoms, as in an electride, count as an atom's unless the density has a maximum there.", "The values leave out spin–orbit coupling."], "caution": "The crystal's structure or ground state is in some doubt; see the notes after the results.", "structure": {"cell": {"a": 12.309, "b": 2.862, "c": 6.222, "beta": 105.01}, "sites": [["Ta", "2a", 0, 0, 0], ["Au", "2c", 0, 0, 0.5], ["Au", "4i", 0.3346, 0, 0.6738], ["Au", "4i", 0.3396, 0, 0.161]], "relaxed_in": "r²SCAN", "starting_structure": "a calculated one from the Alexandria database"}, "values": {"mean_charges_e": {"Ta": 1.4, "Au": -0.28}, "charges_of_unlike_sites_e": {"Au1": -0.1, "Au2": -0.34, "Au3": -0.3}, "mean_basin_volumes_Å3": {"Ta": 13.9, "Au": 18.4}}, "ground_state": {"method": "r²SCAN", "program": "our DFT code", "energy_above_hull_meV_per_atom": 64, "magnetic_order": "none"}, "notes_on_the_results": {"notes": ["The remaining notes are on the crystal's structure and ground state.", "Another structure of this formula, one from Alexandria in space group P4/mmm, lies 60 meV per atom below the crystal."]}, "run_times": {"this_property": ["Our DFT code, r²SCAN single point with Bader charges (6 atoms, 864 k-points): 69 s on 4 vCPUs (Intel Xeon)."]}}